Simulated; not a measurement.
{"formula": "CaCu6Ga12", "space_group": "R-3m", "property": "electric field gradients and quadrupole couplings", "method": {"name": "r²SCAN", "program": "dft", "known_error": "In our tests on 74 crystals, 83 quadrupole couplings of various elements lay typically 10% from the measured ones, and within 25% four times in five, though small ones can be far off."}, "notes": ["The gradients are for atoms at rest. Vzz is the tensor's principal value of largest size. A coupling is the size of eQVzz/h, for the isotope's tabulated quadrupole moment Q (Stone, IAEA, INDC(NDS)-0833, 2021). A site's number counts its element's sites in the structure's order."], "caution": "Some of these results are doubtful; see the notes after them.", "values": {"sites": {"Ca": {"Vzz_1e21_V_per_m2": -3.24, "asymmetry": 0.0, "isotope": "43Ca", "quadrupole_coupling_size_MHz": 3.2, "highest_NQR_line_MHz": 0.686}, "Cu": {"Vzz_1e21_V_per_m2": -0.26, "asymmetry": 0.07, "Vzz_axis": "at 66° to its shortest bond (to Ga)", "isotope": "63Cu", "quadrupole_coupling_size_MHz": 1.38, "highest_NQR_line_MHz": 0.692}, "Ga1": {"Vzz_1e21_V_per_m2": -3.54, "asymmetry": 0.27, "isotope": "69Ga", "quadrupole_coupling_size_MHz": 14.6, "highest_NQR_line_MHz": 7.41}, "Ga2": {"Vzz_1e21_V_per_m2": 2.99, "asymmetry": 0.07, "isotope": "69Ga", "quadrupole_coupling_size_MHz": 12.4, "highest_NQR_line_MHz": 6.19}}}, "structure": {"cell": {"a": 11.119, "c": 8.622}, "sites": [["Ca", "3a", 0, 0, 0], ["Cu", "18h", 0.1413, 0.8587, 0.5702], ["Ga", "18g", 0.3867, 0, 0.5], ["Ga", "18h", 0.0837, 0.9163, 0.3107]], "relaxed_in": "r²SCAN", "starting_structure": "a calculated one from the Alexandria database"}, "ground_state": {"method": "r²SCAN", "program": "dft", "energy_above_hull_meV_per_atom": 124, "magnetic_order": "none"}, "notes_on_the_results": {"notes": ["At Cu, a coarser mesh of k-points changes the gradient by 19%.", "Among the atoms of Cu, Vzz lies along 3 different directions.", "By Löwdin's projections, Cu's d orbitals hold 9.68 electrons, and dxy + dx²−y² − (dxz + dyz)/2 − dz² is +0.01, with z along the axis of Vzz. These counts move charge from anions to cations, so they compare only between sites with like neighbours, and to about 0.03 electron. A positive imbalance makes Vzz more positive, but uneven p orbitals, which aren't counted, often outweigh it.", "At Ca, Ga1 and Ga2, a coarser mesh of k-points may change the gradient by up to a quarter, or by 0.04 × 10²¹ V/m² where it is small."]}, "run_times": {"this_property": ["r²SCAN single point with electric field gradients, 2 runs (19 atoms): 13 s (9×9×9 k-mesh) and 17 s (7×7×7 k-mesh) on 16 vCPUs.", "r²SCAN single point (19 atoms, 7×7×7 k-mesh): 80 s on 16 vCPUs (Intel Xeon).", "Together these used 29 vCPU-minutes."]}}